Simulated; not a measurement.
{"formula": "XeNO3F", "space_group": "P2_1/c", "property": "spin–orbit splittings at the band edges", "method": {"name": "r²SCAN with spin–orbit coupling", "program": "dft", "known_error": "In our tests on 11 semiconductors with no atom heavier than tellurium, r²SCAN's split-off energies were typically 5% under the measured ones (in Carrier and Wei, arXiv:cond-mat/0403409), while its gaps are usually too narrow, and its spin splittings have had only one test against measurement (Sakano et al., arXiv:1205.3005)."}, "notes": ["The bands, and so the gap, were made self-consistent with spin–orbit coupling, with no atom moved.", "The crystal has an inversion, which with time reversal keeps every level twofold, so no band's spins are split.", "Coordinates of k are in the reciprocal axes of the conventional cell.", "The remaining notes are on the crystal's structure and ground state.", "In a crystal of molecules, the gap in r²SCAN+rVV10 was typically 35 to 45% narrower than by G₀W₀ in our tests."], "structure": {"cell": {"a": 4.676, "b": 8.668, "c": 9.316, "beta": 91.07}, "sites": [["Xe", "4e", 0.1575, 0.042, 0.2773], ["N", "4e", 0.4871, 0.1837, 0.0393], ["O", "4e", 0.2897, 0.1245, 0.9731], ["O", "4e", 0.3218, 0.7382, 0.0082], ["O", "4e", 0.4909, 0.663, 0.3161], ["F", "4e", 0.1683, 0.0678, 0.6277]], "relaxed_in": "r²SCAN+rVV10", "starting_structure": "a measured one from the Crystallography Open Database"}, "values": {"r²SCAN_gap_without_the_coupling_eV": 3.14, "r²SCAN_gap_with_the_coupling_eV": 3.16, "valence_top_at": "Γ", "conduction_bottom_at": "near k = (0.39, 0, −0.26)", "valence_spin_splitting_meV": 0, "valence_spin_splitting_coefficient_α_eV_Å": 0, "conduction_spin_splitting_meV": 0, "conduction_spin_splitting_coefficient_α_eV_Å": 0}, "ground_state": {"method": "r²SCAN+rVV10", "program": "dft", "energy_above_hull_meV_per_atom": 176, "magnetic_order": "none"}, "notes_on_the_results": {"notes": ["Without the coupling, neither edge is a threefold level that lies clear of the other bands, so no split-off energy is given."]}, "run_times": {"this_property": ["r²SCAN single point (24 atoms, 24 k-points): 33 s on 4 vCPUs (Intel Xeon).", "r²SCAN single point (24 atoms, 96 k-points): 13 s on 16 vCPUs (AMD EPYC).", "r²SCAN single point with band energies, 3 runs (24 atoms, 24 k-points): from 10 s (bands at 25 k-points) to 16 s (bands at 67 k-points) on 16 vCPUs (Intel Xeon), summing to 36 s.", "r²SCAN+SOC single point with band energies (24 atoms, 24 k-points, with a search for the band edges): 12 min on 16 vCPUs (Intel Xeon).", "Together these used 3.5 vCPU-hours."]}}